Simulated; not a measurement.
{"formula": "Mg16GaAl12", "space_group": "I-43m", "property": "optical response and colour of a metal", "method": {"name": "r²SCAN", "program": "dft", "known_error": "In our tests on 21 metals, its reflectance near 633 nm missed the measured one by 4 percentage points in the median, but by 19 to 28 in copper, TiN and AuAl₂, and in an earlier test by 38 in VN."}, "notes": ["The spectrum is that of independent particles, without local fields or spin–orbit coupling. The free electrons' damping isn't calculated, but taken as 0.1 eV. The transitions between bands are smeared by 0.1 eV, and their lifetimes, which would smooth peaks and dips, are left out.", "A reflectance is a flat surface's at normal incidence, and the colour is that of its mirror reflection in daylight. They and ε are means over polarisations. The film is free-standing and has that mean ε, and the sunlight is AM1.5G. The sphere is far smaller than the wavelength, and a value for a range is a mean over photon energy.", "The lowest plasmon is taken as the first energy at which ε₁ rises through zero with an ε₂ under 2, or under 5 if that zero is sharp. The strongest peak of energy loss can lie far higher. Over 8 eV ε₁ often grazes zero, so the plasmon can be many eV wide, and another zero could have counted. Its energy hasn't been tested against measurement."], "structure": {"cell": {"a": 10.456}, "sites": [["Mg", "8c", 0.1664, 0.1664, 0.1664], ["Mg", "24g", 0.1431, 0.1431, 0.4565], ["Ga", "2a", 0, 0, 0], ["Al", "24g", 0.0912, 0.0912, 0.7233]], "relaxed_in": "r²SCAN", "starting_structure": "a calculated one from the Materials Project"}, "values": {"unscreened_plasma_energy_of_free_electrons_eV": 4.46, "lowest_plasmon_eV": 13.01, "interband_onset_eV": null, "reflectance_percent": {"450 nm": 86, "550 nm": 86, "633 nm": 85, "650 nm": 85}, "permittivity_at_633_nm": {"ε1": -40, "ε2": 27}, "interband_ε2": {"0.5 eV": 161, "0.75 eV": 97, "1 eV": 104, "1.25 eV": 87, "1.5 eV": 57, "2 eV": 25, "3 eV": 6.6, "5 eV": 1.2}, "plasmonic_quality_−ε1/ε2_at_633_nm": 1.5, "colour_CIELAB": {"L*": 94, "a*": 0, "b*": 0, "C*": 0}, "sunlight_absorbed_by_an_opaque_piece_percent": 16, "daylight_through_a_10_nm_film_percent": 12, "absorption_of_a_small_sphere_in_water_um2_per_um3": {"400 to 700 nm": 4.9, "700 to 1350 nm": 1.5}, "mean_interband_ε2_from_800_to_2500_nm": 96}, "ground_state": {"method": "r²SCAN", "program": "dft", "energy_above_hull_meV_per_atom": 31, "magnetic_order": "none"}, "notes_on_the_results": {"notes": ["With the transitions between bands, the lowest plasmon lies at 13.01 eV, where the mean ε₁ rises through zero and ε₂, with the free electrons' part, is 0.06.", "The mean ε₂ of the transitions between bands is already over 1 at 0.3 eV, the lowest energy that is looked at, so no onset is given. A clear window, in which it stays under 1 just above the plasmon, is looked for only where the plasmon lies under 5 eV.", "The absorption of a small sphere of it in water has no strong, clear peak between 0.5 and 5 eV, but rises to 77 μm² per μm³ by 5 eV. The sphere's plasmon needs ε₁ near −3.5 and a small ε₂.", "The remaining notes are on the crystal's structure and ground state.", "Another structure of this formula, one from the Materials Project in space group Cm, lies 18 meV per atom below the crystal."]}, "run_times": {"this_property": ["r²SCAN single point with independent-particle optics (29 atoms, 5×5×5 k-mesh, 273 bands, k·p interpolation between the k-points): 4.0 min on 4 vCPUs (Intel Xeon)."]}}